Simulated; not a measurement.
{"formula": "Ni3IrGe2", "space_group": "Pmc2_1", "property": "Mössbauer parameters", "of": {"nucleus": "193Ir"}, "method": {"name": "r²SCAN", "program": "dft", "known_error": "These runs use's own PAW data, which differ from the ground state's."}, "notes": ["Spin–orbit coupling is left out, which can move the gradients at and beside Ir. In our tests it moved some heavy elements' by next to nothing, and Bi's in Bi₂Se₃ by over half."], "values": {"sites": {"Ir": {"isomer_shift_mm_per_s": -1.11, "quadrupole_splitting_mm_per_s": -0.92, "Vzz_1e21_V_per_m2": -5.9, "asymmetry": 0.3, "Vzz_axis": "at 63° to its shortest bond (to Ge)"}}}, "structure": {"cell": {"a": 3.781, "b": 7.209, "c": 5.453}, "sites": [["Ni", "2a", 0, 0.0488, 0], ["Ni", "2a", 0, 0.3087, 0.3917], ["Ni", "2b", 0.5, 0.184, 0.7004], ["Ir", "2b", 0.5, 0.4439, 0.086], ["Ge", "2a", 0, 0.3585, 0.8151], ["Ge", "2b", 0.5, 0.1286, 0.2774]], "relaxed_in": "r²SCAN", "starting_structure": "a calculated one from the Alexandria database"}, "ground_state": {"method": "r²SCAN", "program": "dft", "energy_above_hull_meV_per_atom": 32, "magnetic_order": "none"}, "notes_on_the_results": {"notes": ["The parameters are for atoms at rest. Velocities are for the γ ray of 73 keV. The splitting has the sign of eQVzz, for the ground level's tabulated quadrupole moment Q of +751 mb (Stone, IAEA, INDC(NDS)-0833, 2021).", "By Löwdin's projections in the DFT code, Ir's d orbitals hold 8.15 electrons, and dxy + dx²−y² − (dxz + dyz)/2 − dz² is +0.09, with z along the axis of Vzz. These counts move charge from anions to cations, so they compare only between sites with like neighbours, and to about 0.03 electron. A positive imbalance makes Vzz more positive, but uneven p orbitals, which aren't counted, often outweigh it.", "The isomer shift is against Ir metal, from the density at the nucleus by a straight line that is fitted to the measured shifts of 7 sites. So few sites make the known error itself unsure, and five of them are complex ions, which we calculated in salts of our own choice."]}, "run_times": {"this_property": ["r²SCAN single point with electric field gradients (12 atoms, 1,274 k-points): 3.0 min on 4 vCPUs (Intel Xeon).", "r²SCAN single point with electric field gradients on a coarser k-mesh as a check (12 atoms, 600 k-points): 38 s on 4 vCPUs (Intel Xeon).", "r²SCAN single point (12 atoms, 600 k-points): 2.0 min on 4 vCPUs (AMD EPYC).", "Together these used 22 vCPU-minutes."]}}